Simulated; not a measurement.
{"formula": "ScAuSb2", "space_group": "Cm", "property": "Mössbauer parameters", "of": {"nucleus": "197Au"}, "method": {"name": "r²SCAN", "program": "dft", "known_error": "Those of linear gold(I) were 11 to 38% too small, and those of square-planar gold(III) up to 1.9 mm/s off, most of all where the measured one is near zero."}, "notes": ["Spin–orbit coupling is left out, which can move the gradients at and beside Au and Sb. In our tests it moved some heavy elements' by next to nothing, and Bi's in Bi₂Se₃ by over half.", "The line was fitted to shifts from −1.47 to +2.45 mm/s, so one outside that range may be further off."], "values": {"sites": {"Au": {"isomer_shift_mm_per_s": null, "quadrupole_splitting_mm_per_s": -1.27, "Vzz_1e21_V_per_m2": -11.8, "asymmetry": 0.3, "Vzz_axis": "at 61° to its shortest bond (to Sb)"}}}, "structure": {"cell": {"a": 10.929, "b": 3.931, "c": 4.31, "beta": 96.47}, "sites": [["Sc", "2a", 0, 0, 0], ["Au", "2a", 0.1891, 0, 0.5341], ["Sb", "2a", 0.4447, 0, 0.4826], ["Sb", "2a", 0.7234, 0, 0.0349]], "relaxed_in": "r²SCAN", "starting_structure": "a calculated one from the Alexandria database"}, "ground_state": {"method": "r²SCAN", "program": "dft", "energy_above_hull_meV_per_atom": 98, "magnetic_order": "none"}, "notes_on_the_results": {"notes": ["The parameters are for atoms at rest. Velocities are for the γ ray of 77.3 keV. The splitting has the sign of eQVzz, for the ground level's tabulated quadrupole moment Q of +547 mb (Stone, IAEA, INDC(NDS)-0833, 2021).", "At Au the isomer shift comes out as +3.57 mm/s.", "By Löwdin's projections in the DFT code, Au's d orbitals hold 9.63 electrons, and dxy + dx²−y² − (dxz + dyz)/2 − dz² is +0.03, with z along the axis of Vzz. These counts move charge from anions to cations, so they compare only between sites with like neighbours, and to about 0.03 electron. A positive imbalance makes Vzz more positive, but uneven p orbitals, which aren't counted, often outweigh it.", "The isomer shift is against a source in Pt, from the density at the nucleus by a straight line that is fitted to the measured shifts of 12 sites. It misses those by nearly a fifth of their range, so the shift isn't given as a value."]}, "run_times": {"this_property": ["r²SCAN single point with electric field gradients (4 atoms, 11,520 k-points): 1.9 min on 16 vCPUs (Intel Xeon).", "r²SCAN single point with electric field gradients on a coarser k-mesh as a check (4 atoms, 4,680 k-points): 3.3 min on 4 vCPUs (Intel Xeon).", "r²SCAN single point (4 atoms, 2,376 k-points): 23 s on 16 vCPUs (AMD EPYC).", "Together these used 50 vCPU-minutes."]}}